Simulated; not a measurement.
{"formula": "FeTiF6", "space_group": "Immm", "property": "orbital make-up of the electronic states", "method": {"name": "r²SCAN+U (U = 2.5 eV on Fe and 1.4 eV on Ti), with Löwdin's projections of the states", "program": "our DFT code", "known_error": "In our tests on eleven compounds of Cr to Ni, VASP's U, which acts on other orbitals than our DFT code's, gave the d states 1 to 9 points more of the valence edge, in one made the lowest empty state another band's, and moved the d states' centre up by up to 0.4 eV and the anion's p down by up to 0.6 in the five where those were compared, while another choice of orbitals often changes a share by 10 to 60% of itself."}, "notes": ["Our DFT code projects the states on free atoms' orbitals, made orthogonal by Löwdin's method, and our own script averages over energy, so counts and shares are approximate.", "A shell's centre is the mean energy of the middle 80% of its filled states, over all its element's atoms, and its marks are the means around their 10% and 90% points. Its count includes its share of the bonds, so a formally empty shell has one too.", "What a shell has below the lowest energy that is counted, as in the 2s bands of N, O and F, is left out, so its count can be short.", "Energies are from the valence-band top, and states are counted down to −12 eV. A shell may have gaps between its marks, so its centre is a mean and needn't be a level. Weight in a distant band can pull a mark far out, and the centre too.", "The U lowers the filled states of the shell that it acts on and raises the empty ones, so these figures depend on its size.", "The shares of the highest filled and the lowest empty state are means over any states that are degenerate with them. Those within 0.3 eV can differ, since a flatter band nearby can outweigh that state.", "The rest of the states lies in shells that aren't named, such as most elements' outer s, or in no orbital, as between the atoms. Most metals' empty p shells aren't projected on, so their neighbours' counts and shares take in part of that weight.", "The remaining notes are on the crystal's structure and ground state.", "In our tests on five chlorides and bromides, the gap in r²SCAN with a U was up to 1.5 eV too narrow. We have tested no fluoride, whose gap may be several eV too narrow.", "r²SCAN+U can choose the wrong magnetic order, or give one to a crystal that really has none.", "With a U, an order of the d orbitals can distort a crystal far more than it really does."], "caution": "The crystal's structure or ground state is in some doubt; see the notes after the results.", "structure": {"cell": {"a": 5.475, "b": 5.612, "c": 7.887}, "sites": [["Fe", "2a", 0, 0, 0], ["Ti", "2c", 0.5, 0.5, 0], ["F", "4i", 0, 0, 0.2633], ["F", "8n", 0.2578, 0.2634, 0]], "relaxed_in": "r²SCAN+U (U = 2.5 eV on Fe and 1.4 eV on Ti)", "starting_structure": "a guess, made by putting other elements into a known structure and scaling its cell"}, "values": {"filled_shells": {"Fe 3d": {"electrons_per_atom": 6.1, "centre_eV": -3.48, "lower_mark_eV": -6.9, "upper_mark_eV": -0.5}, "Ti 3d": {"electrons_per_atom": 1.7, "centre_eV": -6.51, "lower_mark_eV": -7.8, "upper_mark_eV": -4.5}, "F 2p": {"electrons_per_atom": 5.6, "centre_eV": -5.42, "lower_mark_eV": -7.2, "upper_mark_eV": -4.0}}, "shares_within_0.3_eV_of_the_valence_band_top_percent": {"Fe 3d": 91, "F 2p": 6, "Ti 3d": 3}, "shares_within_0.3_eV_of_the_conduction_band_bottom_percent": {"Ti 3d": 81, "F 2p": 14, "Fe 3d": 1, "the rest": 3}, "shares_of_the_highest_filled_state_percent": {"Fe 3d": 92, "F 2p": 7}, "shares_of_the_lowest_empty_state_percent": {"Ti 3d": 80, "F 2p": 12, "Fe 3d": 5, "the rest": 4}}, "ground_state": {"method": "r²SCAN+U", "program": "our DFT code", "energy_above_hull_meV_per_atom": 7, "magnetic_order": "antiferromagnetic"}, "notes_on_the_results": {"notes": ["The remaining notes are on the crystal's structure and ground state.", "The crystal's relaxation began in space group Fm-3m with 8 atoms in the primitive cell, and didn't keep that symmetry.", "The crystal lies 7 meV per atom above another structure of this formula, one from our own calculations in space group P-1.", "The electrons with a U may settle in several states, and this is the lowest that a search found in this cell."]}, "run_times": {"this_property": ["Our DFT code, r²SCAN+U single point with density of states (16 atoms, 6×6×6 k-mesh, 12×12×12 k-mesh for the density of states, spin-polarised): 92 s on 16 vCPUs (AMD EPYC)."]}}